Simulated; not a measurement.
{"formula": "YCu2", "space_group": "Imma", "property": "relaxed structure and ground state", "method": {"name": "RPBE", "program": "dft", "in_general": "The crystal is relaxed with density functional theory in a plane-wave PAW code, using RPBE, a GGA functional, with spin. DFT starts from a learned potential's guess (PET-MAD or PET-OMat) where that lies near the starting structure, and from the starting structure too where the guess goes far. A few collinear magnetic orders are tried wherever a moment survives, and the relaxation keeps the starting symmetry unless such an order lowers it. All this is at 0 K, for perfectly ordered crystals, without zero-point energy, spin–orbit coupling, a Hubbard U or long-range dispersion forces."}, "values": {"volume_Å3_per_atom": 18.74, "density_g_per_cm3": 6.38, "formation_energy_eV_per_atom": -0.276, "band_gap_eV": 0.0, "magnetic_order": "none"}, "structure": {"cell": {"a": 4.327, "b": 6.963, "c": 7.464}, "sites": [["Y", "4e", 0, 0.25, 0.041], ["Cu", "8h", 0, 0.0475, 0.6649]], "relaxed_in": "RPBE", "starting_structure": "a measured one from the Crystallography Open Database", "before_relaxation": {"space_group": "Imma", "cell": {"a": 4.308, "b": 6.891, "c": 7.303}, "sites": [["Y", "4e", 0, 0.25, 0.046], ["Cu", "8h", 0, 0.052, 0.662]]}}, "measured": ["Measured at an unlisted temperature: a = 4.308 Å, b = 6.891 Å and c = 7.303 Å (Kejriwal and Ryba, Acta Crystallographica 16, 853, 1963; COD 2310298). The relaxed volume is 3.7% larger. In the measured cell, the relaxed fractional coordinates put every atom within 0.04 Å of its measured place."], "notes_on_the_results": {"notes": ["Relaxed YCu₂: space group Imma, 6 atoms in the primitive cell, 18.74 Å³ per atom, 6.38 g/cm³", "Neighbours: Y has 12 Cu at 3.00 to 3.14 Å and 2 Y at 3.53 Å. Cu has 4 Cu (2 at 2.51, 1 at 2.55 and 1 at 2.82 Å) and 6 Y at 3.00 to 3.14 Å.", "Formation energy: −0.276 eV per atom, from hcp Y (space group P6_3/mmc) and fcc Cu (space group Fm-3m).", "Magnetism: no moments. No lower state came from starting with parallel or opposed spins.", "Band gap (RPBE): none, so it is a metal. The density of states at the Fermi level, averaged over about 0.1 eV, is 0.61 per eV per atom."]}, "run_times": {"this_calculation": ["RPBE single point, 10 runs: from 3 s (6 atoms, 384 k-points, light settings) to 28 s (6 atoms, 288 k-points, spin-polarised, light settings) on 4 vCPUs, summing to 2.4 min.", "RPBE single point, 2 runs (12 atoms, 192 k-points, spin-polarised, light settings): 11 to 25 s each on 16 vCPUs.", "RPBE relaxation (6 atoms, 360 k-points, 8 steps): 53 s on 4 vCPUs (Intel Xeon).", "RPBE relaxation (6 atoms, 768 k-points, 6 steps): 35 s on 16 vCPUs (Intel Xeon).", "RPBE single point with band energies (6 atoms, 384 k-points, bands at 317 k-points): 14 s on 4 vCPUs (AMD EPYC).", "Together these used 33 vCPU-minutes."]}}